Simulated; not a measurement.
{"formula": "InAlSnF6", "space_group": "Cm", "property": "orbital make-up of the electronic states", "method": {"name": "r²SCAN+rVV10, with Löwdin's projections of the states", "program": "our DFT code", "known_error": "In our tests on 61 crystals, our DFT code and VASP agreed within 0.05 eV on a centre and 1 point on a share nine times in ten, but another choice of orbitals often changes a share by 10 to 60% of itself, and typically moves a centre by 0.1 eV, or by 0.3 for an early metal's d and 0.7 for a metal's p."}, "notes": ["Our DFT code projects the states on free atoms' orbitals, made orthogonal by Löwdin's method, and our own script averages over energy, so counts and shares are approximate.", "A shell's centre is the mean energy of the middle 80% of its filled states, over all its element's atoms, and its marks are the means around their 10% and 90% points. Its count includes its share of the bonds, so a formally empty shell has one too.", "What a shell has below the lowest energy that is counted, as in the 2s bands of N, O and F, is left out, so its count can be short.", "Energies are from the valence-band top, and states are counted down to −12 eV, or −17 for In 5s and Sn 5s. A shell may have gaps between its marks, so its centre is a mean and needn't be a level. Weight in a distant band can pull a mark far out, and the centre too.", "The shares of the highest filled and the lowest empty state are means over any states that are degenerate with them. Those within 0.3 eV can differ, since a flatter band nearby can outweigh that state.", "The rest of the states lies in shells that aren't named, such as most elements' outer s, or in no orbital, as between the atoms.", "These states are calculated without spin–orbit coupling, which would split In 5p and Sn 5p.", "The remaining notes are on the crystal's structure and ground state.", "The gap of a halide in r²SCAN+rVV10 is typically 25 to 35% too narrow, by our tests."], "structure": {"cell": {"a": 9.117, "b": 6.019, "c": 4.92, "beta": 90.42}, "sites": [["In", "2a", 0, 0, 0], ["Al", "2a", 0.3351, 0, 0.4335], ["Sn", "2a", 0.6603, 0, 0.5322], ["F", "2a", 0.2013, 0, 0.6907], ["F", "2a", 0.4958, 0, 0.2008], ["F", "4b", 0.2395, 0.2162, 0.2507], ["F", "4b", 0.4477, 0.2078, 0.6101]], "relaxed_in": "r²SCAN+rVV10", "starting_structure": "a calculated one from the Alexandria database"}, "values": {"filled_shells": {"In 5s": {"electrons_per_atom": 1.8, "centre_eV": -0.78, "lower_mark_eV": -5.6, "upper_mark_eV": -0.1}, "In 5p": {"electrons_per_atom": 0.5, "centre_eV": -4.24, "lower_mark_eV": -6.5, "upper_mark_eV": -0.5}, "Al 3p": {"electrons_per_atom": 0.5, "centre_eV": -5.79, "lower_mark_eV": -6.8, "upper_mark_eV": -2.9}, "Sn 5s": {"electrons_per_atom": 1.7, "centre_eV": -3.95, "lower_mark_eV": -7.8, "upper_mark_eV": -1.0}, "Sn 5p": {"electrons_per_atom": 0.8, "centre_eV": -4.3, "lower_mark_eV": -6.3, "upper_mark_eV": -1.1}, "F 2p": {"electrons_per_atom": 5.6, "centre_eV": -4.69, "lower_mark_eV": -6.7, "upper_mark_eV": -3.2}}, "shares_within_0.3_eV_of_the_valence_band_top_percent": {"In 5s": 69, "F 2p": 17, "Sn 5s": 5, "In 5p": 3, "Sn 5p": 2, "Al 3p": 1, "the rest": 2}, "shares_within_0.3_eV_of_the_conduction_band_bottom_percent": {"Sn 5p": 49, "In 5p": 28, "F 2p": 10, "Sn 5s": 2, "In 5s": 1, "Al 3p": 1, "the rest": 9}, "shares_of_the_highest_filled_state_percent": {"In 5s": 65, "F 2p": 21, "Sn 5s": 6, "Al 3p": 2, "In 5p": 2, "Sn 5p": 2, "the rest": 2}, "shares_of_the_lowest_empty_state_percent": {"Sn 5p": 51, "In 5p": 27, "F 2p": 10, "Sn 5s": 2, "Al 3p": 1, "the rest": 9}}, "ground_state": {"method": "r²SCAN+rVV10", "program": "our DFT code", "energy_above_hull_meV_per_atom": 93, "magnetic_order": "none"}, "notes_on_the_results": {"notes": ["The remaining notes are on the crystal's structure and ground state.", "The crystal's relaxation began in space group P1 with 9 atoms in the primitive cell, and ended within 0.03 Å of the higher symmetry of space group Cm."]}, "run_times": {"this_property": ["Our DFT code, r²SCAN+rVV10 single point with density of states (9 atoms, 5×5×5 k-mesh, 11×11×11 k-mesh for the density of states): 40 s on 16 vCPUs (AMD EPYC)."]}}